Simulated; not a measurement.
{"formula": "Ti4Mo2Si5", "space_group": "Ibam", "property": "relaxed structure and formation energy", "method": {"name": "r²SCAN", "program": "dft", "known_error": "On alloys and other crystals with few anions or none in our tests, it missed measured formation enthalpies by 0.05 eV per atom and volumes by 1.5% on average. Its competing phases and elements may have used any of our builds. Put on one zero, their energies agreed within 0.13 meV per atom in nine of ten, but about one magnetic run in fifty ended in another state."}, "notes": ["A learned potential took the relaxation's first steps, and DFT finished it. No distortion of lower symmetry was looked for, except any that an order of spins or orbitals brings, so the crystal may be unstable against one.", "The hull is built from a list of measured and predicted phases of these elements, in the same method. Most of those were relaxed by a learned potential and then loosely by DFT, which in a few left the potential's cell as it was.", "In our tests the cohesive energies of 22 transition metals missed by 0.4 eV per atom on average, and a compound carries its elements' errors in proportion.", "The states at the Fermi level are averaged over about 0.1 eV.", "A label such as Ti1 counts that element's sites, in the structure's order.", "The formation energy is relative to ω-Ti (lower in r²SCAN than its usual form), bcc Mo and diamond Si.", "Our list of phases has no other structure of this formula, so none was compared."], "structure": {"cell": {"a": 7.726, "b": 16.459, "c": 5.018}, "sites": [["Ti", "8g", 0, 0.3105, 0.25], ["Ti", "8j", 0.1175, 0.1436, 0], ["Mo", "8j", 0.2468, 0.4354, 0], ["Si", "4a", 0, 0, 0.25], ["Si", "8j", 0.0876, 0.5628, 0], ["Si", "8j", 0.2026, 0.7864, 0]], "relaxed_in": "r²SCAN", "before_relaxation": {"source": "a calculated one from the Open Quantum Materials Database", "space_group": "Ibam", "cell": {"a": 7.754, "b": 16.526, "c": 5.023}, "sites": [["Ti", "8g", 0, 0.3102, 0.25], ["Ti", "8j", 0.1166, 0.1437, 0], ["Mo", "8j", 0.2468, 0.4354, 0], ["Si", "4a", 0, 0, 0.25], ["Si", "8j", 0.0885, 0.5631, 0], ["Si", "8j", 0.2024, 0.7865, 0]]}}, "values": {"formation_energy_eV_per_atom": -0.719, "energy_above_hull_meV_per_atom": 2, "cohesive_energy_eV_per_atom": 5.57, "band_gap_eV": 0.0, "states_at_fermi_level_per_eV_per_atom": 0.38, "unenhanced_sommerfeld_coefficient_mJ_per_K2_per_mol_of_atoms": 0.89, "density_g_per_cm3": 5.45, "volume_Å3_per_atom": 14.5, "magnetic_order": "none", "dimensions_of_bonding": 3, "is_polar": false, "nearest_neighbours_Å": {"Mo–Si": 2.43, "Si–Si": 2.47, "Ti–Ti": 2.51, "Ti–Si": 2.53}, "neighbours": {"Ti1": "6 Ti (2 at 2.51, 2 at 3.15 and 2 at 3.30 Å), 6 Si (2 at 2.53, 2 at 2.56 and 2 at 2.65 Å) and 2 Mo at 3.07 Å", "Ti2": "7 Si at 2.64 to 2.84 Å, 3 Mo (2 at 3.01 and 1 at 3.15 Å) and 6 Ti (2 at 3.10, 2 at 3.15 and 2 at 3.30 Å)", "Mo": "7 Si at 2.43 to 2.79 Å, 5 Ti (2 at 3.01, 2 at 3.07 and 1 at 3.15 Å) and 2 Mo at 3.29 Å", "Si1": "2 Si at 2.51 Å, 4 Mo at 2.56 Å and 4 Ti at 2.83 Å", "Si2": "4 Mo (1 at 2.43, 1 at 2.58 and 2 at 2.79 Å), 3 Si (1 at 2.47 and 2 at 2.85 Å) and 3 Ti (2 at 2.53 and 1 at 2.64 Å)", "Si3": "1 Mo at 2.48 Å, 8 Ti at 2.56 to 2.84 Å and 2 Si at 2.88 Å"}, "lowest_mixture_of_other_formulas": [{"formula": "Ti2MoSi2", "space_group": "P4/mbm", "share_of_atoms": 0.682, "formation_energy_eV_per_atom": -0.751, "structure_is_from": "Alexandria"}, {"formula": "TiSi", "space_group": "Pnma", "share_of_atoms": 0.182, "formation_energy_eV_per_atom": -0.796, "structure_is_from": "the Materials Project"}, {"formula": "MoSi2", "space_group": "I4/mmm", "share_of_atoms": 0.136, "formation_energy_eV_per_atom": -0.471, "structure_is_from": "the Materials Project"}], "energy_above_that_mixture_meV_per_atom": 2}, "notes_on_the_results": {"notes": ["The relaxed crystal is itself among the listed phases, one from OQMD.", "No lower state came from starting with parallel spins."]}, "run_times": {"relaxation_and_ground_state": ["The learned potential PET-MAD, first guess at the structure, which DFT may not use (22 atoms): 15 s on 4 vCPUs (AMD EPYC).", "r²SCAN single point, 5 runs (22 atoms): from 9 s (120 k-points, light settings) to 2.1 min (120 k-points, spin-polarised, light settings) on 4 vCPUs (AMD EPYC), summing to 3.2 min.", "r²SCAN relaxation (22 atoms, 135 k-points, 6 steps): 33 s on 4 vCPUs (Intel Xeon 6975P-C).", "r²SCAN single point with band energies (22 atoms, 135 k-points, bands at 136 k-points): 13 s on 16 vCPUs (AMD EPYC).", "Together these used 19 vCPU-minutes."]}}